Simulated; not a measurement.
{"formula": "RaFe2Cl8", "space_group": "P-1", "property": "magnetic ordering temperature, exchange couplings and magnons", "method": {"name": "r²SCAN+U+rVV10 (U = 2.5 eV on Fe) fit to collinear orders' energies, with a classical Monte Carlo", "program": "The DFT code and UppASD 6.0.2", "known_error": "On oxides and fluorides with a U it was mostly too low, and came within a quarter of the measured ordering temperature for 7 of 9 in our first test but only 1 of 11 in a second, where it gave 0.1 to 2 times the measured one, and it was far too high for a ferromagnetic iodide."}, "notes": ["These values belong to the calculated collinear order, which may well not be the real one, and another order would have others.", "The couplings are from the energies of collinear orders, with the relaxed crystal held. 26 runs were made, in cells of up to 44 atoms. The k-meshes have 8 to 18 points.", "The model leaves out anisotropy, which can hold a collinear order against a small gain.", "The Curie–Weiss temperature is much rougher than an ordering temperature, and can have the wrong sign where couplings compete.", "A coupling's neighbours are the number of such pairs that an atom of its first site has, on average.", "With the same couplings, quantum spins S would have mean-field and Curie–Weiss temperatures (S + 1)/S times as large as these classical ones.", "With a U the couplings and magnons may still be too strong. Classical spins order too low, which can hide that in the temperature.", "An element's sites are numbered as they come in the structure.", "The values leave out spin–orbit coupling.", "The remaining notes are on the crystal's structure and ground state.", "Nearly all the compounds of Ra from which the hull is built are copies of like elements' compounds, so a missing competing phase is likelier than usual.", "In our tests on five chlorides and bromides, the gap in r²SCAN with a U was up to 1.5 eV too narrow.", "r²SCAN+U+rVV10 can choose the wrong magnetic order, or give one to a crystal that really has none."], "caution": "Some of these results are doubtful; see the notes after them.", "values": {"neel_temperature_K": null, "mean_field_temperature_K": null, "curie_weiss_temperature_K": -25, "model_keeps_the_order": false, "magnon_bandwidth_meV": null, "mean_spins_with_what_they_induce_μB": {"Fe2": 5.0, "Fe1": 5.0}, "chief_couplings": [{"pair": "Fe2–Fe2", "distance_Å": 4.54, "neighbours": 1, "spins": "opposed", "J_meV": -0.75}, {"pair": "Fe2–Fe2", "distance_Å": 5.84, "neighbours": 1, "spins": "opposed", "J_meV": -0.78}, {"pair": "Fe2–Fe1", "distance_Å": 5.35, "neighbours": 1, "spins": "parallel", "J_meV": 0.4}, {"pair": "Fe2–Fe1", "distance_Å": 5.67, "neighbours": 1, "spins": "parallel", "J_meV": -0.75}, {"pair": "Fe2–Fe1", "distance_Å": 6.33, "neighbours": 1, "spins": "parallel", "J_meV": -0.4}, {"pair": "Fe2–Fe1", "distance_Å": 6.4, "neighbours": 1, "spins": "opposed", "J_meV": -0.86}, {"pair": "Fe2–Fe1", "distance_Å": 6.97, "neighbours": 1, "spins": "opposed", "J_meV": -0.71}, {"pair": "Fe2–Fe1", "distance_Å": 7.22, "neighbours": 1, "spins": "opposed", "J_meV": -0.38}, {"pair": "Fe1–Fe1", "distance_Å": 5.81, "neighbours": 1, "spins": "opposed", "J_meV": -2.14}, {"pair": "Fe1–Fe1", "distance_Å": 6.97, "neighbours": 2, "spins": "parallel", "J_meV": -1.55}, {"pair": "Fe1–Fe1", "distance_Å": 7.74, "neighbours": 1, "spins": "opposed", "J_meV": -0.58}]}, "structure": {"cell": {"a": 6.973, "b": 9.831, "c": 10.486, "alpha": 75.36, "beta": 73.45, "gamma": 75.35}, "sites": [["Ra", "2i", 0.1514, 0.2725, 0.2115], ["Fe", "2i", 0.1951, 0.7011, 0.063], ["Fe", "2i", 0.3828, 0.7984, 0.5207], ["Cl", "2i", 0.1101, 0.1712, 0.9454], ["Cl", "2i", 0.1924, 0.5734, 0.2675], ["Cl", "2i", 0.2196, 0.9053, 0.6954], ["Cl", "2i", 0.2543, 0.6021, 0.5738], ["Cl", "2i", 0.2564, 0.5389, 0.9311], ["Cl", "2i", 0.2863, 0.2482, 0.4929], ["Cl", "2i", 0.313, 0.9301, 0.3287], ["Cl", "2i", 0.4265, 0.8359, 0.994]], "relaxed_in": "r²SCAN+U+rVV10 (U = 2.5 eV on Fe)", "starting_structure": "a guess, made by putting other elements into another crystal's structure, with its cell estimated from like compounds, by learned potentials and a fit to DFT's volumes"}, "ground_state": {"method": "r²SCAN+U+rVV10", "program": "dft", "energy_above_hull_meV_per_atom": 32, "magnetic_order": "antiferromagnetic"}, "notes_on_the_results": {"notes": ["They are fitted to E = −Σ J e·e over pairs of unit vectors, so a positive J favours parallel spins. There are 16 couplings, out to 7.7 Å, which take in those of longer bonds. Of the couplings, 5 are too small to tell from none, and taken as none. The fit misses the energies by 0.11 meV per spin, where those energies span 5.1 meV per spin. So large a misfit could hide weak couplings that matter, so the results are rough. One of the orders lies 1.1 meV per spin below the calculated order.", "All of one atom's couplings add up to: Fe2 +2.72, Fe1 +0.82 meV. In such a sum each counts as positive where it favours this order. In the model, parallel spins lie 4.1 meV per spin above this order, with the structure held.", "Cooled in UppASD, the model ends in a spiral or canted state, 1.1 meV per spin below this order. That gain is 55.2% of the cooled state's energy. In that state the Fe2–Fe1 pairs at 5.67 Å that are parallel in this order have a mean cosine of −0.69, and the Fe1–Fe1 pairs at 6.97 Å that are parallel in this order have a mean cosine of −0.84.", "In a classical Monte Carlo (UppASD) the cooled state orders at 6.9 K, against 19 K in mean field. Since that state isn't the collinear order that was calculated, neither of its temperatures is given as a value.", "The remaining notes are on the crystal's structure and ground state.", "The crystal's relaxation began in space group C2/c with 22 atoms in the primitive cell, and didn't keep that symmetry."]}, "run_times": {"this_property": ["r²SCAN+U+rVV10 single point, 26 runs (spin-polarised): from 32 s (22 atoms, 18 k-points) to 5.1 min (44 atoms, 12 k-points) on 16 vCPUs, summing to 71 min.", "UppASD, classical Heisenberg Monte Carlo temperature scan with the model's ground state (4 spins and 18 couplings per cell, supercells of some thousands of spins): 23 s on 16 vCPUs (Intel Xeon).", "Together these used 19 vCPU-hours."]}}